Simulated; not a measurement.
{"formula": "LiNbAs2O7", "space_group": "P1", "property": "point defect", "of": {"defect": "interstitial H"}, "method": {"name": "HSE06 supercell at one k-point, with the atoms held where r²SCAN left them after a search in PBEsol, and corrected for its size", "program": "VASP 6.6.1, with our DFT code for the band gap and the permittivities, and pydefect 0.10.1 for the correction"}, "notes": ["Charges from +1 to −1 were calculated, in a supercell of 66 atoms whose images lie 10.1 Å apart. There, at one mean-value k-point, away from Γ, VASP relaxed twelve defect structures with PBEsol, and then, with r²SCAN, the best at each charge that the defect held. A relaxation stops, often at its first step in the second functional, once it is predicted to gain under 4 meV more in the first or 8 meV in the second, and that gain is counted. One that runs out of steps may have up to 50 meV left. The size correction (after Kumagai and Oba) uses a static permittivity of 9.3 to 15.9 by axis.", "Only its likeliest places were calculated, so a lower one may have been missed. Only the nearest neighbours are listed, so longer bonds may be left out.", "In such a compound of Nb, HSE06's gap may be too wide as well as too narrow, and the levels' depths err with it.", "The remaining notes are on the crystal's structure and ground state.", "In a wide-gap oxide of Ti, V, Nb, Ta, Mo or W, the gap in r²SCAN is typically 0 to 15% below the measured edge of absorption, by our tests."], "caution": "Some of these results are doubtful; see the notes after them.", "structure": {"cell": {"a": 5.055, "b": 5.184, "c": 6.157, "alpha": 109.6, "beta": 100.72, "gamma": 98.46}, "sites": [["Li", "1a", 0, 0, 0], ["Nb", "1a", 0.6222, 0.1454, 0.419], ["As", "1a", 0.1133, 0.7412, 0.5537], ["As", "1a", 0.466, 0.5383, 0.96], ["O", "1a", 0.2137, 0.705, 0.8228], ["O", "1a", 0.3211, 0.1767, 0.2532], ["O", "1a", 0.3975, 0.8043, 0.4601], ["O", "1a", 0.6309, 0.4143, 0.732], ["O", "1a", 0.7106, 0.8586, 0.133], ["O", "1a", 0.8906, 0.4387, 0.3637], ["O", "1a", 0.9639, 0.0148, 0.636]], "relaxed_in": "r²SCAN", "starting_structure": "a calculated one from the Alexandria database"}, "values": {"host_band_gap_eV": 4.29, "stable_charges": [1, -1], "transition_levels": [{"charges": "+1/-1", "above_valence_band_eV": 2.91, "below_conduction_band_eV": 1.38}]}, "ground_state": {"method": "r²SCAN", "program": "our DFT code", "energy_above_hull_meV_per_atom": 50, "magnetic_order": "none"}, "notes_on_the_results": {"notes": ["VASP then ran HSE06 on five of the defect's structures and on the perfect cell, with the atoms held. Those are the states that were stable in r²SCAN or might become so, and the hybrid hasn't tested any other charge. The valence-band top is the perfect cell's highest level, moved by r²SCAN's step from its k-point to the true top, and the gap of 4.3 eV is HSE06's by our DFT code.", "As the Fermi level rises through the gap, the defect's charge goes from +1 to −1. (+1/−1) lies 2.91 eV above the valence-band top and 1.38 eV below the conduction-band bottom. It takes more than one electron at once (negative U), and there the charge 0 lies 0.16 eV higher.", "Counting from the valence-band top, the study from r²SCAN's energies, in the same gap, has (+1/−1) at 2.81 eV.", "At a charge of +1, it has 1 O at 1.01 Å. At a charge of −1, it has 1 O at 0.98 Å, and 2 O atoms have moved 0.7 to 0.9 Å off their sites.", "At a charge of −1, HSE06 leaves a force of 0.8 eV/Å, net of any in the perfect cell, on an atom, so that state might gain up to some tenths of an eV by relaxing.", "At a charge of −1 at least one starting structure didn't settle, or rearranged the whole cell, and is left out. In r²SCAN the lowest state at a charge of −1 came from the proton's own structure, and lies 1.19 eV below the best from the other starting structures. From +1 to that state the H stays bonded to O, and one As–O bond lengthens from 1.71 to 2.62 Å."], "on_the_method": {"known_error": "This sort of defect wasn't checked systematically, but donors' levels deeper than 0.1 eV were 0.3 eV from measured ones on average, and anion vacancies' 0.5 eV."}}, "run_times": {"this_property": ["Our DFT code, r²SCAN single point (11 atoms, 80 k-points): 26 s on 4 vCPUs (Intel Xeon).", "Our DFT code, HSE06 single point with band energies (11 atoms, 45 k-points, bands at 3 k-points): 55 s on 16 vCPUs (Intel Xeon).", "Our DFT code, r²SCAN single point with band energies (11 atoms, 140 k-points, bands at 4 k-points): 39 s on 4 vCPUs (Intel Xeon).", "Our DFT code, r²SCAN DFPT Γ-point phonons, permittivity and Born charges with their ground state (11 atoms, 80 k-points, further k-points of its own for the field's response): 47 s on 16 vCPUs (Intel Xeon).", "pydefect, finite-size charge corrections, 28 runs: 2 to 4 s each on 4 vCPUs, summing to 76 s.", "Its runs, timed or not, include those on the perfect crystal, and the semilocal search for the defect's structures."]}}